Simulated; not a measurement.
{"formula": "C7H12O6", "space_group": "P2_1", "property": "spin–orbit splittings at the band edges", "method": {"name": "r²SCAN with spin–orbit coupling", "program": "dft", "known_error": "In our tests on 11 semiconductors with no atom heavier than tellurium, r²SCAN's split-off energies were typically 5% under the measured ones (in Carrier and Wei, arXiv:cond-mat/0403409), while its gaps are usually too narrow, and its spin splittings have had only one test against measurement (Sakano et al., arXiv:1205.3005)."}, "notes": ["The bands, and so the gap, were made self-consistent with spin–orbit coupling, with no atom moved.", "Coordinates of k are in the reciprocal axes of the conventional cell.", "The remaining notes are on the crystal's structure and ground state.", "In a crystal of molecules, the gap in r²SCAN+rVV10 was typically 35 to 45% narrower than by G₀W₀ in our tests."], "structure": {"cell": {"a": 5.499, "b": 7.927, "c": 9.207, "beta": 103.76}, "sites": [["C", "2a", 0.0466, 0, 0.2489], ["C", "2a", 0.123, 0.2077, 0.8132], ["C", "2a", 0.1559, 0.3383, 0.5775], ["C", "2a", 0.1585, 0.3771, 0.7414], ["C", "2a", 0.271, 0.9067, 0.8258], ["C", "2a", 0.3402, 0.0888, 0.8089], ["C", "2a", 0.3671, 0.2187, 0.5698], ["H", "2a", -0.0166, 0.2682, 0.5296], ["H", "2a", 0.0191, 0.1182, 0.3034], ["H", "2a", 0.0523, 0.6518, 0.2502], ["H", "2a", 0.0454, 0.0256, 0.1326], ["H", "2a", 0.1043, 0.8769, 0.738], ["H", "2a", 0.2297, 0.9498, 0.3045], ["H", "2a", 0.2548, 0.2685, 0.0238], ["H", "2a", 0.2288, 0.8889, 0.9346], ["H", "2a", 0.3102, 0.5441, 0.5174], ["H", "2a", 0.4008, 0.5617, 0.8144], ["H", "2a", 0.5053, 0.1248, 0.8956], ["H", "2a", 0.5093, 0.8051, 0.7207], ["O", "2a", 0.0996, 0.223, 0.9613], ["O", "2a", 0.154, 0.4803, 0.4874], ["O", "2a", 0.3992, 0.4387, 0.8168], ["O", "2a", 0.4248, 0.0964, 0.6695], ["O", "2a", 0.4707, 0.7937, 0.8184], ["O", "2a", 0.4831, 0.226, 0.4718]], "relaxed_in": "r²SCAN+rVV10", "starting_structure": "a measured one from the Crystallography Open Database"}, "values": {"r²SCAN_gap_without_the_coupling_eV": 4.48, "r²SCAN_gap_with_the_coupling_eV": 4.48, "valence_top_at": "zone-boundary point k = (0, 0, 0.5)", "conduction_bottom_at": "zone-boundary point k = (0.5, 0, −0.5)", "valence_spin_splitting_meV": 0, "valence_spin_splitting_coefficient_α_eV_Å": "under 0.05", "conduction_spin_splitting_meV": 0, "conduction_spin_splitting_coefficient_α_eV_Å": "under 0.05"}, "ground_state": {"method": "r²SCAN+rVV10", "program": "dft", "energy_above_hull_meV_per_atom": 203, "magnetic_order": "none"}, "notes_on_the_results": {"notes": ["Without the coupling, neither edge is a threefold level that lies clear of the other bands, so no split-off energy is given.", "Spins at the valence edge: the band's two branches lie within 1 meV of each other. Near the zone-boundary point k = (0, 0, 0.5) they have no splitting that is linear in k, or one with a coefficient under 0.05 eV Å.", "Spins at the conduction edge: the band's two branches lie within 1 meV of each other. Near the zone-boundary point k = (0.5, 0, −0.5) they have no splitting that is linear in k, or one with a coefficient under 0.05 eV Å.", "The remaining notes are on the crystal's structure and ground state.", "Its volume ends 5% smaller than in the measured structure from which it began. The calculation leaves out thermal and zero-point expansion."]}, "run_times": {"this_property": ["r²SCAN single point (50 atoms, 24 k-points): 45 s on 4 vCPUs (Intel Xeon).", "r²SCAN single point (50 atoms, 112 k-points): 27 s on 16 vCPUs (Intel Xeon).", "r²SCAN single point with band energies, 3 runs (50 atoms, 24 k-points): from 9 s (bands at 8 k-points) to 23 s (bands at 77 k-points) on 16 vCPUs (Intel Xeon), summing to 48 s.", "r²SCAN+SOC single point with band energies (50 atoms, 24 k-points, with a search for the band edges over many further k-points): 3.1 min on 16 vCPUs (Intel Xeon).", "Together these used 73 vCPU-minutes."]}}